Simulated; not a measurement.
{"formula": "C16H12FeN8", "space_group": "C2/c", "property": "effective masses", "method": {"name": "r²SCAN+rVV10 without spin–orbit coupling or phonons, as the bare bands' conductivity masses, averaged over each edge's carriers at 300 K", "program": "The DFT code and BoltzTraP2 26.3.1"}, "notes": ["A carrier's mass is the harmonic mean over directions.", "The distance to the next band is the least at one k-point, among the states within 0.1 eV of the edge.", "Values are capped at 50 mₑ. A heavier mass is only rough, and the interpolation's noise can make it far too light.", "Coordinates of k are in the reciprocal axes of the conventional cell.", "The remaining notes are on the crystal's structure and ground state.", "The gap in r²SCAN+rVV10 is typically 20 to 30% too narrow, by our tests."], "caution": "Some of these results are doubtful; see the notes after them.", "values": {"electron_mass_mₑ": 5.2, "electron_masses_by_direction_mₑ": {"at 2° from a": 1.9, "at 2° from the normal to the ab plane": 26, "along b": "over 50"}, "electron_density_of_states_mass_mₑ": 8.8, "effective_density_of_conduction_states_at_300_K_per_cm3": 6.6e+20, "conduction_bottom_at": "near k = (0.45, 0.03, −0.32)", "distance_to_the_next_conduction_band_eV": 0.0, "hole_mass_mₑ": 12, "hole_masses_by_direction_mₑ": {"along c": 4.4, "along b": "over 50", "normal to the bc plane": "over 50"}, "hole_density_of_states_mass_mₑ": 14, "effective_density_of_valence_states_at_300_K_per_cm3": 1.3e+21, "valence_top_at": "near k = (0.45, 0.03, −0.32)", "distance_to_the_next_valence_band_eV": 0.0}, "structure": {"cell": {"a": 7.905, "b": 15.961, "c": 12.684, "beta": 97.89}, "sites": [["Fe", "4e", 0, 0.1052, 0.25], ["C", "8f", 0.024, 0.2544, 0.5767], ["C", "8f", 0.0754, 0.2744, 0.2232], ["C", "8f", 0.1337, 0.2414, 0.8729], ["C", "8f", 0.1552, 0.346, 0.1912], ["C", "8f", 0.1986, 0.1617, 0.8566], ["C", "8f", 0.2227, 0.3098, 0.8407], ["C", "8f", 0.196, 0.0209, 0.6313], ["C", "8f", 0.1962, 0.0826, 0.473], ["N", "8f", 0.1352, 0.1968, 0.2054], ["N", "8f", 0.1388, 0.0204, 0.1936], ["N", "8f", 0.2274, 0.4328, 0.4317], ["N", "8f", 0.1375, 0.1006, 0.3867], ["H", "8f", 0.0102, 0.227, 0.497], ["H", "8f", 0.0527, 0.3207, 0.5705], ["H", "8f", 0.1025, 0.4071, 0.2032], ["H", "8f", 0.1343, 0.106, 0.88], ["H", "8f", 0.134, 0.2239, 0.6229], ["H", "8f", 0.1788, 0.3729, 0.8522]], "relaxed_in": "r²SCAN+rVV10", "starting_structure": "a measured one from the Crystallography Open Database"}, "ground_state": {"method": "r²SCAN+rVV10", "program": "dft", "energy_above_hull_meV_per_atom": 224, "magnetic_order": "none"}, "notes_on_the_results": {"notes": ["Electrons, whose edge lies at a point near k = (0.45, 0.03, −0.32): 1.94 mₑ at 2° from a, 25.6 at 2° from the normal to the ab plane and 58 along b, with a harmonic mean of 5.24. Their density-of-states mass, with all bands and valleys, is 8.82 mₑ. At the edge's own wavevector, the next band lies 0.04 eV higher. Among the states within 0.1 eV of the edge, that vertical distance falls to zero.", "Holes, whose edge lies at a point near k = (0.45, 0.03, −0.32): 4.38 mₑ along c, 91 along b and 180 normal to the bc plane, with a harmonic mean of 12.3. Their density-of-states mass, with all bands and valleys, is 14.2 mₑ. At the edge's own wavevector, the next band lies 0.11 eV lower. Among the states within 0.1 eV of the edge, that vertical distance falls to zero.", "The gap of these bands, 1.51 eV, is well under HSE06's with spin–orbit coupling, 2.73, but HSE06 can overstate the gaps of such compounds, so either may be the nearer.", "The remaining notes are on the crystal's structure and ground state.", "The crystal's relaxation moved far from the starting structure.", "Its volume ends 5% smaller and its cell's c ends 7% shorter than in the measured structure from which it began. The calculation leaves out thermal and zero-point expansion.", "An atom of Fe has a shortest bond of 1.92 Å, against 2.13 in the starting structure. So it may have ended in a lower spin state than the real crystal's, and then the structure, moments and gap aren't the real one's."], "on_the_method": {"known_error": "We have no test on bands as narrow as its electrons' and holes', whose masses depend strongly on the functional, and whose real carriers often hop as small polarons."}}, "run_times": {"this_property": ["r²SCAN+rVV10 single point with band energies, 6 runs (74 atoms, 12 k-points): from 10 s (bands at 2 k-points) to 2.2 min (bands at 320 k-points) on 16 vCPUs (AMD EPYC), summing to 7.1 min.", "BoltzTraP2, band interpolation and Boltzmann transport (74 atoms, 8 bands, 448 irreducible k-points): 4 s on 4 vCPUs (AMD EPYC).", "Together these used 1.9 vCPU-hours."]}}